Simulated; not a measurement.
{"formula": "SrZnAsF", "space_group": "P4/nmm", "property": "point defect", "of": {"defect": "Co on Zn's site"}, "method": {"name": "DD-RSH-CAM supercell at one k-point, with the atoms held where r²SCAN left them after a search in PBEsol, and corrected for its size", "program": "VASP 6.6.1, with our DFT code for the band gap and the permittivities, and pydefect 0.10.1 for the correction", "known_error": "Only four levels of V to Ni in semiconductors were checked, which were 0.5 eV from measured ones on average and up to 1.2."}, "notes": ["Charges from +3 to −3 were calculated, in a supercell of 64 atoms whose images lie 11.6 Å apart. There, at one mean-value k-point, away from Γ, VASP relaxed 33 defect structures with PBEsol, and then, with r²SCAN, the best at each charge that the defect held. A relaxation stops, often at its first step in the second functional, once it is predicted to gain under 4 meV more in the first or 8 meV in the second, and that gain is counted. One that runs out of steps may have up to 50 meV left. The size correction (after Kumagai and Oba) uses a static permittivity of 13.1 to 17.0 by axis.", "Where Co has a partly filled d or f shell, its levels are less sure, since its structures and spins come from semilocal functionals, and a hybrid too can misplace such a shell.", "Only the nearest neighbours are listed, so longer bonds may be left out.", "In our tests on seven alkali halides, DD-RSH-CAM's gap was within 0.45 eV of the measured one in five, and 0.8 and 1.3 eV too wide in the two fluorides. So this gap may be too wide, and levels may lie nearer one edge or both than is given."], "values": {"host_band_gap_eV": 1.96, "stable_charges": [0], "transition_levels": []}, "structure": {"origin_choice": 2, "cell": {"a": 4.099, "c": 9.124}, "sites": [["Sr", "2c", 0.25, 0.25, 0.3468], ["Zn", "2a", 0.75, 0.25, 0], ["As", "2c", 0.25, 0.25, 0.8318], ["F", "2b", 0.75, 0.25, 0.5]], "relaxed_in": "r²SCAN", "starting_structure": "a calculated one from the Materials Project"}, "ground_state": {"method": "r²SCAN", "program": "our DFT code", "energy_above_hull_meV_per_atom": 0, "magnetic_order": "none"}, "notes_on_the_results": {"notes": ["VASP then ran DD-RSH-CAM on five of the defect's structures and on the perfect cell, with the atoms held. Those are the states that were stable in r²SCAN or might become so, with any other spin that lay lowest in PBEsol but that neither of the two could hold, and the hybrid hasn't tested any other charge. The valence-band top is the perfect cell's highest level, moved by r²SCAN's step from its k-point to the true top, and the gap of 2.0 eV is DD-RSH-CAM's by our DFT code. DD-RSH-CAM's share of exact exchange falls from 100% at short range to 15% at long range, which is the inverse of the crystal's electronic permittivity, and is half way between at 0.4 Å.", "The defect is neutral at every Fermi level, with no level found in the gap. No positive state was found to be stable in the gap. No negative state was found to be stable in the gap (though the crossing (0/−1) lies only 0.14 eV inside the conduction band).", "Counting from the valence-band top, the study from r²SCAN's energies, in HSE06's gap of 1.5 eV, has (0/−1) at 0.79 eV. That puts (0/−1) 0.71 eV below HSE06's conduction-band bottom.", "At a charge of 0, with three unpaired electrons and 96% of the atoms' spin on one Co, it has 4 As at 2.54 Å and 4 Zn at 2.85 Å, where Zn had 4 As at 2.56 Å and 4 Zn at 2.90 Å.", "In DD-RSH-CAM some of the charge is in a band at a charge of +2, +1 and −2, so those are left out.", "These further numbers aren't settled. A state at a charge of +1 isn't counted, since some of the charge is in a band. If it is counted, then by DD-RSH-CAM's own states, at +2, +1, 0, −1 and −2, (+1/0) lies 0.15 eV above the valence-band top. The energy of so spread a hole depends on the cell. At its one k-point, the perfect crystal's highest filled level lies 0.03 eV below the valence-band top, and the hole gains up to 0.25 eV by exchange with itself.", "The remaining notes are on the crystal's structure and ground state.", "At its size, the gap in r²SCAN is typically 20 to 40% too narrow, by our tests, and can be under half the real one."]}, "run_times": {"this_property": ["Our DFT code, r²SCAN DFPT permittivity and Born charges with their ground state (8 atoms, 144 k-points, 1,152-point k-mesh for the density and further k-points of its own for the field's response): 59 s on 16 vCPUs (AMD EPYC).", "Our DFT code, RPA@r²SCAN dielectric matrix at one q-point with its ground state (8 atoms, 4 k-points, 639 empty bands, 150 eV screening cutoff): 10 s on 16 vCPUs (AMD EPYC).", "Our DFT code, DD-RSH-CAM single point (8 atoms, 147 k-points): 42 s on 16 vCPUs (AMD EPYC).", "Our DFT code, r²SCAN single point (8 atoms, 64 k-points): 6 s on 4 vCPUs (AMD EPYC).", "Our DFT code, HSE06 single point (8 atoms, 147 k-points): 24 s on 16 vCPUs (AMD EPYC).", "Our DFT code, r²SCAN single point with band energies (8 atoms, 128 k-points, bands at 4 k-points): 12 s on 4 vCPUs (Intel Xeon).", "Our DFT code, r²SCAN DFPT Γ-point phonons, permittivity and Born charges with their ground state (8 atoms, 144 k-points, 1,152-point k-mesh for the density and further k-points of its own for the field's response): 74 s on 16 vCPUs (AMD EPYC).", "pydefect, finite-size charge corrections, 40 runs: 2 to 4 s each on 4 vCPUs, summing to 96 s.", "Its runs, timed or not, include those on the perfect crystal, and the semilocal search for the defect's structures."]}}